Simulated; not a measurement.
{"material": "amorphous SiO₂/largely crystalline HfO₂ with an oxide layer of 50% Ga and 50% Ti", "family": "dipole layers between amorphous silica and largely crystalline hafnia", "design": {"dopant": "Ga", "codopant": "Ti", "share": 50}, "added_cations_1e14_per_cm2": {"Ga": 3.63, "Ti": 3.63}, "method": "Learned potentials made this structure. NEP89 quenched the two films, and PET-MAD relaxed them, and then, with every mass set to 25 u, melted the middle of the stack at 5000 K, held it at 3200 K for 4.5 ps, cooled it to 1400 K in 9 ps and then to 100 K, and relaxed it. r²SCAN at 500 eV (PAW, Γ point, dipole correction) then relaxed it for up to 12 steps, towards 0.12 eV/Å. Atoms tagged 0 stayed where the potentials put them, and those tagged 2 moved as one body. The undoped stacks' and crystalline oxides' values were calculated beforehand in the DFT code, with the same PAW files. A threshold shift is the vacuum step of a blank, which is the same stack with a layer of HfO₂, less this stack's.", "check_against_measurements": "This method missed its check: for six elements, differences between mean shifts were 0.32 V off, where 0.25 was allowed and predicting no change gives 0.44. That supports a large change's direction, and not its size. The other quantities are unchecked. No measured shift was compared for Ga. Measured with Ti alone, in other stacks: about +0.25 V for 1 nm of its oxide (Maeng et al., Applied Physics Letters 96, 082905, 2010).", "limits": "There is no silicon channel, gate metal or fixed charge, and the layer was put at the interface by hand. The potentials have no explicit long-range electrostatics. PET-MAD's energies favour large dipoles more than r²SCAN's do, so it probably exaggerates differences between layers. The slab's free faces can set its gap. The melt's height is fixed by an assumed volume for each oxide, which the added thickness mostly repeats.", "note": "This is one small glass. Its step scatters from glass to glass by 0.6 to 1.2 V, depending on the layer, so only the mean of many is a prediction. A state's shares are as the DFT code divides it among the atoms, and another division would give other shares.", "zero_of_the_shifts": "The blank only adds HfO₂ to HfO₂, which should shift nothing, yet its vacuum step lies 0.26 ± 0.05 V from that of the stack with no layer, for an unknown cause. So the zero of these shifts is unsure by about that much, and those from the blank were mostly more negative than the measured ones.", "threshold_shift_of_all_cells_V": {"mean": 0.102, "standard_error": 0.063, "cells": 127, "mean_from_the_stack_with_no_layer": 0.364}, "r2SCAN": {"vacuum_step_hafnia_less_silica_eV": -1.85, "slab_gap_eV": 3.672, "highest_filled_state_shares": {"O": 0.94, "Si": 0.0, "Hf": 0.02, "Ga": 0.02, "Ti": 0.02}, "lowest_empty_state_shares": {"O": 0.19, "Si": 0.0, "Hf": 0.05, "Ga": 0.0, "Ti": 0.76}, "threshold_shift_V": 0.173, "largest_force_left_eV_per_angstrom": 0.11, "dopants": {"Ga": {"effective_coordination_number": 4.14, "oxygen_bond_angstrom": 1.878, "share_of_its_oxygens_on_Si": 0.29, "share_of_its_oxygens_on_Hf": 0.64}, "Ti": {"effective_coordination_number": 4.15, "oxygen_bond_angstrom": 1.851, "share_of_its_oxygens_on_Si": 0.24, "share_of_its_oxygens_on_Hf": 0.65}}, "Si_O_Si_bridges": 44, "oxygens_on_one_Si": 8, "O_O_bonds": 0}, "structure_from_the_learned_potentials": {"cell_angstrom": [10.5, 10.5, 29.0], "elements": "O O O O Si O O Si Si Si O O Si O O O O Si Si O O O O O Si Si O Si O O O O O Si Si Si O Si Si Si Si O O O O O O Si O O O O O O O O O O Si Si Si O O Si O O Si O O O Si O O O Hf O O Hf O O O Hf O O Hf O Hf Hf O O O O Hf Hf Hf O O O Hf Hf O O O O O O O Hf Hf Hf Hf O O Hf Hf O O O O Hf O O Hf Hf O Hf O Hf O O O Hf O O O O O O Hf O O O O O O O Ga O O O O O O Ti Ti Ti Ga Ga O O O O O Ti O Ga", "tags": "0100101111100111011011101001101010000000011100100110101000010000011011102121121212222122211211122112222222111111122211111211211212121212222212111111111111111111111111", "positions_angstrom": [[6.782, 2.084, 7.536], [8.706, 8.587, 10.804], [2.41, 1.189, 8.334], [6.141, 0.869, 5.296], [1.686, 7.106, 11.808], [6.708, 7.78, 6.565], [5.564, 7.12, 12.304], [10.468, 2.174, 10.899], [0.167, 5.222, 9.841], [5.776, 6.109, 11.073], [3.363, 3.846, 12.356], [4.824, 8.987, 5.417], [7.979, 6.825, 6.983], [5.653, 0.1, 16.419], [4.573, 6.121, 9.987], [1.416, 5.985, 10.623], [10.348, 5.186, 8.218], [2.322, 0.467, 9.771], [8.438, 7.251, 9.904], [9.706, 1.882, 7.939], [1.317, 1.307, 10.703], [9.651, 9.95, 13.057], [9.415, 6.07, 10.4], [5.014, 4.557, 7.733], [5.101, 0.558, 11.217], [10.426, 5.354, 6.603], [1.465, 5.712, 6.151], [3.193, 3.715, 13.953], [2.052, 9.409, 9.399], [2.702, 5.34, 8.429], [0.132, 3.661, 10.288], [10.083, 3.88, 6.046], [4.259, 4.798, 14.598], [9.359, 0.531, 8.773], [7.016, 2.098, 5.923], [4.957, 0.007, 6.025], [5.346, 5.989, 5.475], [6.513, 0.741, 8.393], [1.21, 9.049, 8.057], [5.143, 7.518, 6.084], [9.977, 2.309, 6.392], [6.992, 6.642, 10.202], [5.219, 2.002, 11.974], [1.527, 6.464, 13.28], [9.336, 6.486, 6.107], [7.905, 10.429, 8.412], [3.665, 0.476, 10.575], [2.366, 6.455, 7.302], [0.948, 1.643, 6.057], [5.126, 9.743, 12.218], [6.131, 0.748, 9.974], [7.331, 5.355, 7.172], [0.625, 8.314, 11.651], [8.602, 1.874, 5.583], [4.141, 3.53, 9.935], [1.222, 7.476, 7.847], [6.362, 3.542, 5.523], [3.753, 7.246, 6.948], [2.174, 0.802, 6.737], [4.443, 8.268, 12.635], [5.979, 4.816, 6.453], [10.334, 9.829, 8.332], [5.356, 10.391, 7.622], [4.13, 4.898, 9.05], [1.809, 9.721, 6.709], [3.146, 7.847, 11.734], [4.67, 3.449, 11.478], [3.577, 0.885, 5.917], [9.353, 1.15, 10.267], [4.196, 1.921, 18.001], [9.629, 8.586, 12.172], [8.545, 7.534, 8.303], [7.592, 5.634, 21.877], [9.311, 1.803, 20.051], [2.34, 6.754, 22.174], [9.287, 6.894, 20.149], [8.717, 10.157, 16.574], [9.342, 1.502, 22.175], [1.948, 9.262, 19.08], [7.59, 8.161, 21.685], [1.364, 3.666, 17.511], [4.09, 4.17, 23.274], [4.082, 2.913, 21.691], [5.84, 8.126, 23.637], [2.34, 1.505, 22.175], [7.601, 6.983, 18.25], [5.842, 6.752, 22.169], [4.089, 9.419, 23.272], [2.343, 5.32, 23.704], [2.322, 6.88, 20.023], [7.277, 5.178, 14.312], [0.587, 8.16, 21.688], [5.79, 5.964, 18.256], [4.128, 3.258, 19.556], [5.922, 0.584, 18.494], [5.843, 5.318, 23.697], [0.588, 2.911, 21.692], [4.153, 4.578, 17.98], [3.878, 8.232, 19.61], [5.841, 1.502, 22.174], [9.341, 2.875, 23.645], [2.338, 8.127, 23.643], [5.84, 0.066, 23.7], [2.341, 0.068, 23.701], [4.09, 0.388, 21.881], [7.59, 2.91, 21.689], [0.574, 1.18, 18.271], [9.069, 5.77, 17.429], [7.699, 3.201, 19.534], [0.49, 7.869, 19.587], [7.272, 10.168, 15.31], [3.382, 2.183, 14.396], [5.692, 7.208, 19.983], [0.59, 9.416, 23.272], [7.591, 9.415, 23.27], [9.341, 0.065, 23.702], [0.452, 6.498, 18.085], [4.274, 10.059, 18.999], [6.012, 4.371, 19.642], [0.671, 2.939, 19.401], [9.404, 4.148, 18.918], [7.591, 0.386, 21.883], [2.382, 5.588, 18.101], [4.236, 1.496, 16.002], [9.34, 8.124, 23.64], [9.178, 0.41, 18.337], [3.946, 7.076, 18.03], [7.592, 4.168, 23.27], [7.199, 9.773, 19.098], [9.34, 5.318, 23.699], [2.435, 1.73, 19.958], [0.591, 4.167, 23.276], [2.276, 4.257, 19.731], [5.839, 2.878, 23.642], [10.365, 1.758, 15.249], [0.591, 0.384, 21.882], [0.593, 5.632, 21.883], [2.339, 2.877, 23.647], [9.342, 6.751, 22.17], [4.082, 8.162, 21.687], [8.862, 7.044, 15.889], [4.09, 5.636, 21.882], [6.949, 8.475, 14.442], [5.532, 6.278, 16.182], [7.591, 1.8, 18.095], [9.114, 7.336, 13.081], [7.852, 8.144, 19.704], [4.072, 8.122, 14.204], [5.854, 4.571, 11.62], [2.666, 0.356, 16.687], [7.246, 4.672, 17.207], [10.153, 4.89, 15.783], [7.786, 1.125, 14.118], [9.547, 1.172, 13.74], [2.455, 0.426, 18.426], [6.159, 4.548, 15.551], [0.594, 3.254, 15.88], [1.006, 5.772, 14.828], [10.066, 2.329, 12.453], [5.717, 2.816, 15.734], [9.612, 9.256, 19.285], [1.682, 4.017, 14.494], [5.818, 1.838, 20.07], [7.925, 6.948, 14.394], [2.33, 6.268, 16.058], [3.968, 6.623, 15.226]]}, "structure_after_r2SCAN": {"cell_angstrom": [10.5, 10.5, 29.0], "elements": "O O O O Si O O Si Si Si O O Si O O O O Si Si O O O O O Si Si O Si O O O O O Si Si Si O Si Si Si Si O O O O O O Si O O O O O O O O O O Si Si Si O O Si O O Si O O O Si O O O Hf O O Hf O O O Hf O O Hf O Hf Hf O O O O Hf Hf Hf O O O Hf Hf O O O O O O O Hf Hf Hf Hf O O Hf Hf O O O O Hf O O Hf Hf O Hf O Hf O O O Hf O O O O O O Hf O O O O O O O Ga O O O O O O Ti Ti Ti Ga Ga O O O O O Ti O Ga", "tags": "0100101111100111011011101001101010000000011100100110101000010000011011102121121212222122211211122112222222111111122211111211211212121212222212111111111111111111111111", "positions_angstrom": [[6.782, 2.084, 7.536], [8.736, 8.618, 10.787], [2.41, 1.189, 8.334], [6.141, 0.869, 5.296], [1.717, 7.158, 11.772], [6.708, 7.78, 6.565], [5.56, 7.129, 12.306], [10.491, 2.189, 10.882], [0.183, 5.238, 9.835], [5.79, 6.122, 11.071], [3.386, 3.919, 12.342], [4.824, 8.987, 5.417], [7.979, 6.825, 6.983], [5.686, 0.222, 16.405], [4.594, 6.123, 9.975], [1.433, 6.016, 10.613], [10.348, 5.186, 8.218], [2.334, 0.465, 9.769], [8.457, 7.269, 9.904], [9.706, 1.882, 7.939], [1.338, 1.311, 10.709], [9.7, 9.999, 13.03], [9.435, 6.089, 10.399], [5.014, 4.557, 7.733], [5.112, 0.583, 11.207], [10.426, 5.354, 6.603], [1.465, 5.712, 6.151], [3.203, 3.816, 13.936], [2.06, 9.408, 9.393], [2.702, 5.34, 8.429], [0.167, 3.674, 10.274], [10.083, 3.88, 6.046], [4.261, 4.899, 14.585], [9.359, 0.531, 8.773], [7.016, 2.098, 5.923], [4.957, 0.007, 6.025], [5.346, 5.989, 5.475], [6.513, 0.741, 8.393], [1.21, 9.049, 8.057], [5.143, 7.518, 6.084], [9.977, 2.309, 6.392], [7.012, 6.676, 10.229], [5.207, 2.023, 11.973], [1.576, 6.555, 13.263], [9.336, 6.486, 6.107], [7.905, 10.429, 8.412], [3.68, 0.471, 10.567], [2.366, 6.455, 7.302], [0.948, 1.643, 6.057], [5.166, 9.77, 12.203], [6.142, 0.78, 9.971], [7.331, 5.355, 7.172], [0.663, 8.37, 11.602], [8.602, 1.874, 5.583], [4.147, 3.532, 9.933], [1.222, 7.476, 7.847], [6.362, 3.542, 5.523], [3.753, 7.246, 6.948], [2.174, 0.802, 6.737], [4.465, 8.308, 12.609], [5.979, 4.816, 6.453], [10.334, 9.829, 8.332], [5.356, 10.391, 7.622], [4.13, 4.898, 9.05], [1.809, 9.721, 6.709], [3.178, 7.894, 11.696], [4.684, 3.475, 11.471], [3.577, 0.885, 5.917], [9.371, 1.164, 10.264], [4.195, 2.077, 17.954], [9.675, 8.639, 12.142], [8.545, 7.534, 8.303], [7.566, 5.815, 21.846], [9.286, 1.965, 20.022], [2.314, 6.934, 22.143], [9.264, 7.053, 20.116], [8.732, 10.293, 16.552], [9.316, 1.682, 22.144], [1.932, 9.404, 19.034], [7.564, 8.341, 21.654], [1.368, 3.8, 17.487], [4.064, 4.35, 23.243], [4.056, 3.094, 21.66], [5.814, 8.306, 23.606], [2.314, 1.685, 22.144], [7.599, 7.124, 18.205], [5.816, 6.932, 22.138], [4.063, 9.599, 23.241], [2.317, 5.5, 23.672], [2.301, 7.044, 19.995], [7.306, 5.293, 14.314], [0.561, 8.34, 21.656], [5.783, 6.111, 18.235], [4.108, 3.407, 19.524], [5.911, 0.725, 18.478], [5.817, 5.498, 23.666], [0.562, 3.091, 21.662], [4.138, 4.73, 17.968], [3.856, 8.389, 19.574], [5.815, 1.683, 22.142], [9.315, 3.055, 23.614], [2.312, 8.307, 23.612], [5.814, 0.247, 23.669], [2.315, 0.249, 23.67], [4.064, 0.568, 21.85], [7.564, 3.091, 21.658], [0.563, 1.332, 18.251], [9.076, 5.9, 17.392], [7.682, 3.355, 19.488], [0.469, 8.026, 19.554], [7.298, 10.266, 15.285], [3.397, 2.288, 14.386], [5.683, 7.38, 19.948], [0.564, 9.596, 23.241], [7.565, 9.595, 23.239], [9.315, 0.245, 23.671], [0.439, 6.647, 18.066], [4.251, 10.225, 18.999], [5.998, 4.528, 19.623], [0.657, 3.101, 19.368], [9.4, 4.293, 18.891], [7.565, 0.566, 21.852], [2.37, 5.743, 18.075], [4.26, 1.603, 15.981], [9.314, 8.304, 23.609], [9.173, 0.564, 18.311], [3.938, 7.231, 18.002], [7.566, 4.349, 23.239], [7.178, 9.91, 19.075], [9.314, 5.498, 23.668], [2.424, 1.885, 19.927], [0.565, 4.347, 23.245], [2.253, 4.414, 19.709], [5.814, 3.058, 23.61], [10.432, 1.833, 15.232], [0.565, 0.564, 21.851], [0.567, 5.813, 21.852], [2.313, 3.058, 23.616], [9.317, 6.932, 22.139], [4.056, 8.343, 21.656], [8.934, 7.192, 15.863], [4.064, 5.817, 21.851], [7.014, 8.568, 14.412], [5.525, 6.386, 16.166], [7.574, 1.938, 18.067], [9.188, 7.384, 13.062], [7.827, 8.283, 19.668], [4.092, 8.207, 14.179], [5.876, 4.585, 11.612], [2.671, 0.488, 16.661], [7.246, 4.798, 17.207], [10.152, 4.994, 15.759], [7.844, 1.207, 14.096], [9.608, 1.221, 13.732], [2.443, 0.571, 18.399], [6.178, 4.663, 15.541], [0.609, 3.358, 15.855], [1.006, 5.875, 14.798], [10.099, 2.37, 12.439], [5.743, 2.929, 15.708], [9.6, 9.426, 19.279], [1.691, 4.121, 14.474], [5.797, 1.995, 20.036], [7.99, 7.046, 14.375], [2.325, 6.378, 16.036], [3.964, 6.719, 15.2]]}, "run_times": ["melt and quench of 2 cells with the learned potential PET-MAD, 64 runs (166 atoms): 3,446 to 5,649 s each on 4 vCPUs (AMD EPYC).", "r²SCAN relaxation, 128 runs (166 atoms): 92 to 744 s each on 16 vCPUs (AMD EPYC, Intel Xeon).", "HSE06 single point, 4 runs (166 atoms): 446 to 1,304 s each on 16 vCPUs (AMD EPYC, Intel Xeon)."]}